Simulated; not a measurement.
{"formula": "ZnFe2V3O11", "space_group": "P-1", "property": "electric field gradients and quadrupole couplings", "method": {"name": "r²SCAN+U (U = 2.5 eV on Fe and 1 eV on V)", "program": "dft", "known_error": "In our tests on 74 crystals, none a known magnet or with a U, 83 quadrupole couplings lay typically 10% from the measured ones, but small ones can be far off, and in four salts with nearly degenerate d orbitals Fe's Mössbauer splittings were mostly 1.6 to 3 times too large."}, "notes": ["The gradients are for atoms at rest. Vzz is the tensor's principal value of largest size. A coupling is the size of eQVzz/h, for the isotope's tabulated quadrupole moment Q (Stone, IAEA, INDC(NDS)-0833, 2021). A site's number counts its element's sites in the structure's order.", "The gradients are those of the magnetic state, whose order, uneven filling of the orbitals or slight distortion can give a site a gradient or an asymmetry that the structure's symmetry forbids. Where it makes a site's atoms differ, the largest is given. An NQR line leaves out the hyperfine field of that order, which would split it.", "The remaining notes are on the crystal's structure and ground state.", "In our tests on oxides, the gap in r²SCAN with a U missed measured ones by 0.5 eV on average, and was about as often too wide as too narrow.", "r²SCAN+U can choose the wrong magnetic order, or give one to a crystal that really has none."], "caution": "Some of these results are doubtful; see the notes after them.", "values": {"sites": {"Zn": {"Vzz_1e21_V_per_m2": -7.35, "asymmetry": 0.92, "isotope": "67Zn", "quadrupole_coupling_size_MHz": 21.7, "highest_NQR_line_MHz": 5.81}, "Fe1": {"Vzz_1e21_V_per_m2": 15.6, "asymmetry": 0.31}, "Fe2": {"Vzz_1e21_V_per_m2": -4.1, "asymmetry": 0.17}, "V1": {"Vzz_1e21_V_per_m2": 3.59, "asymmetry": 0.49, "Vzz_axis": "at 88° to its shortest bond (to O)", "isotope": "51V", "quadrupole_coupling_size_MHz": 4.52, "highest_NQR_line_MHz": 0.944}, "V2": {"Vzz_1e21_V_per_m2": 1.88, "asymmetry": 0.37, "Vzz_axis": "at 49° to its shortest bond (to O)", "isotope": "51V", "quadrupole_coupling_size_MHz": 2.37, "highest_NQR_line_MHz": 0.5}, "V3": {"Vzz_1e21_V_per_m2": -1.58, "asymmetry": 0.85, "Vzz_axis": "at 82° to its shortest bond (to O)", "isotope": "51V", "quadrupole_coupling_size_MHz": 1.98, "highest_NQR_line_MHz": 0.392}, "O1": {"Vzz_1e21_V_per_m2": -3.63, "asymmetry": 0.88, "isotope": "17O", "quadrupole_coupling_size_MHz": 2.24, "highest_NQR_line_MHz": 0.605}, "O2": {"Vzz_1e21_V_per_m2": 4.2, "asymmetry": 0.52, "isotope": "17O", "quadrupole_coupling_size_MHz": 2.6, "highest_NQR_line_MHz": 0.745}, "O3": {"Vzz_1e21_V_per_m2": 2.83, "asymmetry": 0.85, "isotope": "17O", "quadrupole_coupling_size_MHz": 1.75, "highest_NQR_line_MHz": 0.475}, "O4": {"Vzz_1e21_V_per_m2": -4.3, "asymmetry": 0.2, "isotope": "17O", "quadrupole_coupling_size_MHz": 2.66, "highest_NQR_line_MHz": 0.792}, "O5": {"Vzz_1e21_V_per_m2": 4.35, "asymmetry": 0.52, "isotope": "17O", "quadrupole_coupling_size_MHz": 2.69, "highest_NQR_line_MHz": 0.77}, "O6": {"Vzz_1e21_V_per_m2": -4.31, "asymmetry": 0.3, "isotope": "17O", "quadrupole_coupling_size_MHz": 2.67, "highest_NQR_line_MHz": 0.787}, "O7": {"Vzz_1e21_V_per_m2": 2.45, "asymmetry": 0.78, "isotope": "17O", "quadrupole_coupling_size_MHz": 1.52, "highest_NQR_line_MHz": 0.415}, "O8": {"Vzz_1e21_V_per_m2": 3.62, "asymmetry": 0.57, "isotope": "17O", "quadrupole_coupling_size_MHz": 2.24, "highest_NQR_line_MHz": 0.637}, "O9": {"Vzz_1e21_V_per_m2": -3.99, "asymmetry": 0.85, "isotope": "17O", "quadrupole_coupling_size_MHz": 2.47, "highest_NQR_line_MHz": 0.67}, "O10": {"Vzz_1e21_V_per_m2": 2.92, "asymmetry": 0.6, "isotope": "17O", "quadrupole_coupling_size_MHz": 1.81, "highest_NQR_line_MHz": 0.511}, "O11": {"Vzz_1e21_V_per_m2": 3.82, "asymmetry": 0.6, "isotope": "17O", "quadrupole_coupling_size_MHz": 2.36, "highest_NQR_line_MHz": 0.668}}}, "structure": {"cell": {"a": 6.421, "b": 6.813, "c": 10.145, "alpha": 96.71, "beta": 103.4, "gamma": 101.2}, "sites": [["Zn", "2i", 0.198, 0.1742, 0.0104], ["Fe", "2i", 0.2608, 0.5086, 0.2735], ["Fe", "2i", 0.3249, 0.1212, 0.661], ["V", "2i", 0.1745, 0.9931, 0.3009], ["V", "2i", 0.1902, 0.5741, 0.6254], ["V", "2i", 0.2409, 0.6748, 0.9684], ["O", "2i", 0.1079, 0.1206, 0.7647], ["O", "2i", 0.1106, 0.5686, 0.7952], ["O", "2i", 0.1235, 0.8668, 0.0219], ["O", "2i", 0.1263, 0.5151, 0.4351], ["O", "2i", 0.2066, 0.0783, 0.4687], ["O", "2i", 0.2268, 0.4863, 0.0671], ["O", "2i", 0.2384, 0.1992, 0.2305], ["O", "2i", 0.3049, 0.8192, 0.652], ["O", "2i", 0.3571, 0.8306, 0.2925], ["O", "2i", 0.3838, 0.4302, 0.664], ["O", "2i", 0.4989, 0.2167, 0.0111]], "relaxed_in": "r²SCAN+U (U = 2.5 eV on Fe and 1 eV on V)", "starting_structure": "a calculated one from the Materials Project"}, "ground_state": {"method": "r²SCAN+U", "program": "dft", "energy_above_hull_meV_per_atom": 18, "magnetic_order": "antiferromagnetic"}, "notes_on_the_results": {"notes": ["By Löwdin's projections, V1's d orbitals hold 3.21 electrons, and dxy + dx²−y² − (dxz + dyz)/2 − dz² is +0.08, with z along the axis of Vzz; V2's d orbitals hold 3.16 electrons, and dxy + dx²−y² − (dxz + dyz)/2 − dz² is +0.05, with z along the axis of Vzz; V3's d orbitals hold 3.22 electrons, and dxy + dx²−y² − (dxz + dyz)/2 − dz² is −0.01, with z along the axis of Vzz. These counts move charge from anions to cations, so they compare only between sites with like neighbours, and to about 0.03 electron. A positive imbalance makes Vzz more positive, but uneven p orbitals, which aren't counted, often outweigh it.", "Where the asymmetry is near 1, Vzz's sign and axis say little.", "The remaining notes are on the crystal's structure and ground state.", "The electrons with a U may settle in several states, and this is the lowest that a search found in this cell."]}, "run_times": {"this_property": ["r²SCAN+U single point with electric field gradients (34 atoms, 112 k-points, spin-polarised): 2.7 min on 16 vCPUs (AMD EPYC).", "r²SCAN+U single point (34 atoms, 112 k-points, spin-polarised): 3.9 min on 16 vCPUs (AMD EPYC).", "Together these used 1.7 vCPU-hours."]}}